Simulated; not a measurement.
{"formula": "CaNi5As3", "space_group": "Cmcm", "property": "Bader charges", "method": {"name": "r²SCAN, with Bader's analysis of the density", "program": "our DFT code", "known_error": "In our tests on over 100 crystals, our DFT code's and VASP's mean charges of an element differed by 0.01 e in the median, and by about 0.3 e at most, in perchlorates, where our DFT code's match a calculation with all the electrons."}, "notes": ["Sites are numbered by element in the order of the structure's list, and are given only where an element's atoms differ by 0.05 e or more.", "A Bader charge is not an oxidation state: in a salt it's usually smaller, and in an alloy it also counts how the atoms share the space.", "Our own script averages the atoms' charges, and gives any maximum of the density on a bond between two like atoms of a non-metal or metalloid to those atoms.", "Electrons between the atoms, as in an electride, count as an atom's unless the density has a maximum there."], "values": {"mean_charges_e": {"Ca": 1.44, "Ni": 0.02, "As": -0.52}, "charges_of_unlike_sites_e": {"Ni1": 0.06, "Ni2": 0.02, "Ni3": 0.0}, "mean_basin_volumes_Å3": {"Ca": 13.8, "Ni": 12.2, "As": 18.5}}, "structure": {"cell": {"a": 3.676, "b": 12.1, "c": 11.729}, "sites": [["Ca", "4c", 0, 0.1618, 0.25], ["Ni", "4a", 0, 0, 0], ["Ni", "8f", 0, 0.194, 0.568], ["Ni", "8f", 0, 0.4524, 0.1443], ["As", "4c", 0, 0.8845, 0.25], ["As", "8f", 0, 0.3787, 0.5443]], "relaxed_in": "r²SCAN", "starting_structure": "a calculated one from the Alexandria database"}, "ground_state": {"method": "r²SCAN", "program": "our DFT code", "energy_above_hull_meV_per_atom": 0, "magnetic_order": "none"}, "run_times": {"this_property": ["Our DFT code, r²SCAN single point with Bader charges (18 atoms, 324 k-points): 36 s on 16 vCPUs (Intel Xeon)."]}}